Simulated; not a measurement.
{"formula": "Li4FeSi2O7", "space_group": "Cc", "property": "effective masses", "method": {"name": "r²SCAN+U without spin–orbit coupling or phonons, as the bare bands' conductivity masses, averaged over each edge's carriers at 300 K", "program": "The DFT code and BoltzTraP2 26.3.1"}, "notes": ["A carrier's mass is the harmonic mean over directions.", "The distance to the next band is the least at one k-point, among the states within 0.1 eV of the edge.", "A density-of-states mass is that of one band with both spins which would hold as many carriers.", "The moments are held in their order, which a real crystal may have lost at 300 K. Another order, even of nearly the same energy, can halve or double a heavy mass.", "Values are capped at 50 mₑ. A heavier mass is only rough, and the interpolation's noise can make it far too light.", "These masses can depend strongly on the U, and with the same U two codes differed by a quarter in one of our tests. Real carriers in such a crystal may hop as small polarons, which are left out.", "Coordinates of k are in the reciprocal axes of the conventional cell.", "The remaining notes are on the crystal's structure and ground state.", "In our tests on oxides, the gap in r²SCAN with a U missed measured ones by 0.5 eV on average, and was about as often too wide as too narrow.", "r²SCAN+U can choose the wrong magnetic order, or give one to a crystal that really has none."], "caution": "Some of these results are doubtful; see the notes after them.", "structure": {"cell": {"a": 13.196, "b": 5.407, "c": 7.989, "beta": 94.69}, "sites": [["Li", "4a", 0, 0.1476, 0], ["Li", "4a", 0.0697, 0.3224, 0.3537], ["Li", "4a", 0.1993, 0.3397, 0.0701], ["Li", "4a", 0.2735, 0.187, 0.4229], ["Fe", "4a", 0.4265, 0.1624, 0.1488], ["Si", "4a", 0.1407, 0.172, 0.7089], ["Si", "4a", 0.351, 0.3324, 0.7753], ["O", "4a", 0.0534, 0.3163, 0.8069], ["O", "4a", 0.1128, 0.1141, 0.1757], ["O", "4a", 0.1668, 0.3173, 0.5422], ["O", "4a", 0.2492, 0.1859, 0.8425], ["O", "4a", 0.3207, 0.3806, 0.2376], ["O", "4a", 0.3867, 0.1916, 0.6093], ["O", "4a", 0.4412, 0.3149, 0.9252]], "relaxed_in": "r²SCAN+U (U = 2.5 eV on Fe)", "starting_structure": "a calculated one from the Materials Project"}, "values": {"electron_mass_mₑ": 41, "electron_masses_by_direction_mₑ": {"normal to the ab plane": 26, "along b": 50, "along a": "over 50"}, "electron_density_of_states_mass_mₑ": 8.2, "effective_density_of_conduction_states_at_300_K_per_cm3": 5.9e+20, "conduction_bottom_at": "Γ", "distance_to_the_next_conduction_band_of_its_spin_eV": 0.0, "distance_to_the_conduction_bottom_of_the_other_spin_eV": 0.09, "hole_mass_mₑ": "over 50", "hole_masses_by_direction_mₑ": {"along b": 38, "at 2° from c": "over 50", "at 2° from the normal to the bc plane": "over 50"}, "hole_density_of_states_mass_mₑ": 21, "effective_density_of_valence_states_at_300_K_per_cm3": 2.4e+21, "valence_top_at": "near k = (0, 0.16, 0)", "distance_to_the_next_valence_band_of_its_spin_eV": 0.0, "distance_to_the_valence_top_of_the_other_spin_eV": 1.5}, "ground_state": {"method": "r²SCAN+U", "program": "dft", "energy_above_hull_meV_per_atom": 13, "magnetic_order": "ferromagnetic", "kind_of_order_is_decided_in_this_method": false}, "notes_on_the_results": {"notes": ["Electrons, whose edge lies at Γ: 25.8 mₑ normal to the ab plane, 49.9 along b and 72 along a, with a harmonic mean of 41.3. Their density-of-states mass, that of one band with both spins which would hold as many carriers as all their valleys do, is 8.18 mₑ. At the edge's own wavevector, the next band of its spin lies 0.08 eV higher. Among the states within 0.1 eV of the edge, that vertical distance falls to zero. The other spin's edge lies about 0.09 eV higher.", "The valence band comes within 0.02 eV of its top at Γ too.", "Holes, whose edge lies at a point near k = (0, 0.16, 0): 38.1 mₑ along b, 69 at 2° from c and 200 at 2° from the normal to the bc plane, with a harmonic mean of 66. Their band comes within 0.02 eV of that edge at Γ, where the gap counts as direct. Their density-of-states mass, that of one band with both spins which would hold as many carriers as all their valleys do, is 20.9 mₑ. At the edge's own wavevector, the next band of its spin lies 0.04 eV lower. Among the states within 0.1 eV of the edge, that vertical distance falls to zero. The other spin's edge lies about 1.50 eV lower.", "HSE06 puts a band edge in another valley, so the masses may differ from these.", "The remaining notes are on the crystal's structure and ground state.", "The magnetic order is undecided, since the lowest states are too close to rank with confidence."], "on_the_method": {"known_error": "We have no test on magnets or on bands as narrow as its electrons' and holes', whose masses depend strongly on the functional and the U, and whose real carriers often hop as small polarons."}}, "run_times": {"this_property": ["r²SCAN+U single point with band energies, 6 runs (28 atoms, 192 k-points, spin-polarised): from 28 s (bands at 1 k-point) to 3.6 min (bands at 320 k-points) on 16 vCPUs, summing to 6.9 min.", "BoltzTraP2, band interpolation and Boltzmann transport (28 atoms, 7 bands, 181 irreducible k-points): 6 s on 4 vCPUs (Intel Xeon).", "Together these used 1.9 vCPU-hours."]}}